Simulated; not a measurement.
{"formula": "NiPd9Zn2", "space_group": "P4/mmm", "property": "electric field gradients and quadrupole couplings", "method": {"name": "r²SCAN", "program": "our DFT code", "known_error": "In our tests on 74 crystals, none a known magnet or with a U, 83 quadrupole couplings lay typically 10% from the measured ones, but small ones can be far off, and in four salts with nearly degenerate d orbitals Fe's Mössbauer splittings were mostly 1.6 to 3 times too large."}, "notes": ["The gradients are for atoms at rest. Vzz is the tensor's principal value of largest size. A coupling is the size of eQVzz/h, for the isotope's tabulated quadrupole moment Q (Stone, IAEA, INDC(NDS)-0833, 2021). A site's number counts its element's sites in the structure's order.", "The gradient at Ni is less sure than the known error says. In our repeats of gradients over 0.3 × 10²¹ V/m² that passed our other checks, our DFT code's and VASP's sizes differed by over a quarter at 17 of 48 sites of Ni and 12 of 44 of Ir, against 4% of all others.", "The gradients are those of the magnetic state, whose order, uneven filling of the orbitals or slight distortion can give a site a gradient or an asymmetry that the structure's symmetry forbids. Where it makes a site's atoms differ, the largest is given. An NQR line leaves out the hyperfine field of that order, which would split it.", "The remaining notes are on the crystal's structure and ground state.", "r²SCAN can give a metal moments that are too large, or that the real one lacks, and can choose the wrong order."], "caution": "Some of these results are doubtful; see the notes after them.", "values": {"sites": {"Ni": {"Vzz_1e21_V_per_m2": 6.65, "asymmetry": 0.0, "isotope": "61Ni", "quadrupole_coupling_size_MHz": 26.0, "highest_NQR_line_MHz": 13.0}, "Pd1": {"Vzz_1e21_V_per_m2": null}, "Pd2": {"Vzz_1e21_V_per_m2": -1.14, "asymmetry": 0.76, "isotope": "105Pd", "quadrupole_coupling_size_MHz": 18.2, "highest_NQR_line_MHz": 5.01}, "Pd3": {"Vzz_1e21_V_per_m2": -1.87, "asymmetry": 0.0, "isotope": "105Pd", "quadrupole_coupling_size_MHz": 29.8, "highest_NQR_line_MHz": 8.95}, "Pd4": {"Vzz_1e21_V_per_m2": -1.43, "asymmetry": 0.01, "isotope": "105Pd", "quadrupole_coupling_size_MHz": 22.9, "highest_NQR_line_MHz": 6.86}, "Zn": {"Vzz_1e21_V_per_m2": -0.03}}}, "structure": {"cell": {"a": 3.858, "c": 11.561}, "sites": [["Ni", "1a", 0, 0, 0], ["Pd", "1c", 0.5, 0.5, 0], ["Pd", "2e", 0, 0.5, 0.5], ["Pd", "2h", 0.5, 0.5, 0.3307], ["Pd", "4i", 0, 0.5, 0.1628], ["Zn", "2g", 0, 0, 0.3331]], "relaxed_in": "r²SCAN", "starting_structure": "a calculated one from the Alexandria database"}, "ground_state": {"method": "r²SCAN", "program": "our DFT code", "energy_above_hull_meV_per_atom": 44, "magnetic_order": "ferromagnetic"}, "notes_on_the_results": {"notes": ["In 10²¹ V/m², Vzz comes out as +0.88 (asymmetry 0.00) at Pd1. That isn't given as a value, since it changes much with the k-points.", "At Zn, a coarser mesh of k-points changes the gradient by 41%.", "The gradient at Pd2, Pd3 and Pd4 is what is left of large parts that cancel. In our repeats of gradients over 0.3 × 10²¹ V/m² that passed our other checks, our DFT code's and VASP's sizes differed by over a quarter at 3 of 36 sites of Pd and 12 of 55 of Pt.", "At Ni, Pd2, Pd3 and Pd4, a coarser mesh of k-points may change the gradient by up to a quarter, or by 0.04 × 10²¹ V/m² where it is small.", "At Zn the asymmetry comes out as 0.00, with Vzz along c, and 67Zn's coupling and highest NQR line as 0.078 and 0.023 MHz. Only Vzz is given as a value, and it shows only that the gradient is near zero, since in a metal so small a one may be mostly the k-mesh's noise."]}, "run_times": {"this_property": ["Our DFT code, r²SCAN single point with electric field gradients, 2 runs (12 atoms, spin-polarised): 32 s (486 k-points) and 57 s (1,152 k-points) on 16 vCPUs (AMD EPYC)."]}}